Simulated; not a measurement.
{"title": "A matched pair for the selective deposition of Cu: Cu(hfac)₂, with aniline as the inhibitor, on Cu(111) and on SiO₂", "precursor": "Cu(hfac)₂ [bis(hexafluoroacetylacetonato)copper]", "inhibitor": "aniline", "co-reactant": "H₂ [hydrogen]", "series": ["Selective deposition: each precursor, after aniline, on two surfaces. The first is bare Cu(111), and the second is amorphous SiO₂ with 4.1 OH per nm²"], "method": "Plane-wave PAW DFT, on periodic slabs. Learned potentials quenched any glass and proposed the poses and paths, and r²SCAN+rVV10 refined the lowest, so it gives the structures, bond lengths and charges. The other functionals' energies are single points on those structures, with hybrids only where the slab has a gap. A lower pose or path may exist, and only a few sorts of first reaction were searched. On a layer those were up to three sorts at what is left of the surface, and one attack on the inhibitor.", "known_errors": "Such calculations failed our test of whether they predict a measured selectivity. A kinetic rule, which we fixed beforehand, turned their energies into a call of growth on one surface, on the other, or with no selectivity. It was right for 22 of 50 published cases (44%), where always saying “no selectivity” is right for 25. Of the 25 selective cases it got 6 and had 3 backwards, and it called 9 of the other 25 selective. Where all the functionals agreed it was right for 19 of 38. On 24 further cases it got 11, as does that same guess. This tests the slabs, the energies and that rule together, and says nothing of any one energy's accuracy. The simpler comparisons of rates that are given here weren't tested themselves, and neither they nor the methods' agreement should be read as a forecast of whether or where a film grows. Each surface is one small, ideal patch, which is taken to stay as it is. A rate is that of the most reactive site that was found, however scarce, so a face with few such sites can seem as reactive as one with many. Steps, grain boundaries, dirt, later reactions, the precursor's decomposition in the gas and the growth of nuclei are left out, so a ratio of first steps' rates isn't a film's selectivity. This method's transition states missed our check against measurements: r²SCAN+rVV10 put 18 of 19, mostly of small molecules on silicon and metals, lower against the gas than experiments do, and was off by 0.38 eV on average (76% of their mean size, or 3.7 decades in a rate at 250 °C), and rev-vdW-DF2 by 0.30 eV (59%). A second check judged r²SCAN+rVV10's mean errors by pass marks that we fixed beforehand. Its measurements are mostly of small molecules, and its desorptions mostly of weakly bound ones, near 200 K. The 55 free-energy barriers to desorption from metals were 22% off, mostly too high, which passes, but is no better than guessing one value for all (rev-vdW-DF2 was 30% off, mostly too low, and misses). Without Au and Ag r²SCAN+rVV10's error is 32%, which would miss. The 31 on bare oxides and graphite were 18% off, which passes (rev-vdW-DF2 was 29% off, and misses). The 20 prefactors of desorption were 1.5 decades off, mostly too high, which only just passes, but is no better than guessing one value for all. The 16 free-energy barriers to a first reaction on metals were 26% off, mostly too low, which misses (rev-vdW-DF2 was 26% off, mostly too low, and misses). The 14 free-energy barriers to a layer's decomposition on metals were 51% off, mostly too high, which misses, and is no better than guessing one value for all (rev-vdW-DF2 was 50% off, and misses). The worst was four times too high, in a perfect layer that left its fragments no free site, and 3 more layers gave no value. The 10 chances that a precursor reacts at a collision were 4.2 decades off, too high in 8, which misses, and is no better than guessing one value for all (rev-vdW-DF2 was 4.0 decades off, too high in 8, and misses). About half of those references are our estimates from the dose that saturates a face, whereas the calculation is for its best site. The 12 chances that H₂ or CH₄ reacts at a collision with a metal were 1.6 decades off, too high in 12, which passes (rev-vdW-DF2 was 1.0 decades off, too high in 10, and passes). The 43 full layers' densities were 27% off, which misses. On metals the outcome was right for 42 of 43 molecules that react on heating, and 18 of 27 that leave whole, which misses. Another 5 of its slowest cases hadn't ended. No rate was checked for a precursor of Mo, Ru or Hf, on a native oxide, or for any precursor on a layer. The SiO₂ slab isn't in its lowest form. The values here count from the slab as it was prepared, unless they say otherwise.", "definitions": "Energies are electronic ones, in eV, with no zero-point term. A binding energy, a top and a reaction energy count from the surface and the molecule apart, and are negative where they lie lower. A reaction's top is its highest saddle, or what stands in for one, and its products may lie higher still. Its barrier is that top above the whole molecule's bound state, as it's given. No barrier was searched between that state and the gas or a path's start, so the desorption barrier is taken as the binding's size. A reaction's values are those of the site where its path was followed, and its product may lie lower at another. A table of the fastest reaction's rates takes each method's own fastest at each temperature. But on a layer each reaction's way in from the gas was followed too, and gives the top where it's the harder step. A layer's loss counts from the intact layer, with any co-reactant apart. It's that of one of the better-held molecules, so a weaker one may go sooner, and the last ones later. A method that has no value for it is given r²SCAN+rVV10's in the fates. Those and the uptakes are a freshly dosed layer's, before any co-reactant. A star marks what is bound to the surface, and ·H a molecule or ligand that has taken up a hydrogen.", "rates": {"about": "Rates are by transition-state theory, from each named method's energies on r²SCAN+rVV10's structures, with a value for each temperature. The spread is the range of the methods' logarithms. rev-vdW-DF2 and optB88-vdW are close kin, so their agreement shows little. Gases are ideal, with their translation, rigid rotation, symmetry number and spin. Calculated vibrations are r²SCAN+rVV10's harmonic ones, of the whole molecule and of the surface's light atoms that it engages. A small imaginary one counts as real, and any under 50 cm⁻¹ is raised to that. Estimated vibrations come from a rule of ours, which turns a gas's rigid motions into soft vibrations and is fitted to calculated ones, so their prefactors are only typical ones. On 919 calculated states, most of them outside that fit, it misses the free energy's thermal part by 12% on average (about 13-fold in a rate at 280 °C), and by far more with bulky ligands, so it's shifted to match a like calculated state where there is one. For a bulky precursor that is bonded or reacting on an insulator's layer, that shift instead comes from fits of ours to how tightly its structure is held, made on about 4,000 calculated states. With each face left out in turn, they miss those states' thermal part by 5% on average (about threefold in a rate at 250 °C). They're less sure in the most crowded states, and at a top that is no saddle. On a conductor's layer the same fits are used, and are less sure, since they were made on insulators. They're corrected there by half of their mean miss on the clean face, for that precursor or else for others. Every site is taken to cover 0.2 nm², to match the calculated one, to ignore its neighbours and to trap each molecule that strikes it while it's empty. Desorption follows from that by detailed balance. “At once” marks a constant over kT/h, about 10¹³ s⁻¹, where this theory fails and no spread is given. A reaction's rate is how fast an unreacted site is converted for good, if that were its only reaction. A product can fall back until its by-product leaves, or until a further step uses it up, which is assumed to take a second. Only the time that a site spends unreacted is counted, so a rate can exceed that step's. A layer's group that leaves as a molecule counts as lost only once it's in the gas. An H atom that splits off an arriving molecule on a metal is assumed not to return. The rate includes the wait for a molecule, so it can't exceed the collisions, and methods that all reach that limit may still differ on the barrier. Tunnelling, other conformers and a weakly bound molecule's free gliding are left out, so the spread isn't the whole error. These are single steps on an ideal face, and not rates of growth.", "celsius": [150, 250, 350], "pressures_Pa": {"precursor": 10, "inhibitor": 100, "co-reactant": 100}}, "surfaces": {"Cu(111)": {"is": "bare Cu(111)", "work_function_eV": {"r²SCAN+rVV10": 4.94}}, "SiO₂": {"is": "amorphous SiO₂ with 4.1 OH per nm²", "note": "This is one patch of 1.5 nm² of one glass, whose sites differ from each other and from other patches'. It has strained small rings, and hollows about 5 Å deep.", "slab's_band_edges_from_the_vacuum_eV": {"r²SCAN+rVV10": {"highest_filled": -8.15, "lowest_empty": -1.93}, "HSE06-D3(BJ)": {"highest_filled": -9.09, "lowest_empty": -1.75}}}}, "precursor_on_the_clean_surfaces": {"Cu(111)": {"cell": "1.48 nm², 108 atoms before the gas, 3×3 k-points and 570 eV", "doubts": ["Some of these results are doubtful; see the notes after them."], "whole_molecule": {"held_by": "4 bonds between its Cu and the face's Cu and 2 bonds between its O and the face's Cu", "shortest_distances_Å": {"its Cu to the face's Cu": 2.39, "its O to the face's Cu": 2.12}, "its_most_stretched_bond": "Cu–O, by 26%", "bader_charge_of_the_bound_molecule_e": -0.99, "binding_energy_eV": {"r²SCAN+rVV10": -1.92, "rev-vdW-DF2": -1.36, "optB88-vdW": -1.8, "spread": "0.56 eV (29%)"}, "vibrations": "calculated", "desorption": {"log10_prefactor_per_second_at_250_C": 16.6, "log10_rate_constant_per_second": {"r²SCAN+rVV10": [-5.7, -1.5], "rev-vdW-DF2": [0.9, 3.9, 5.9], "optB88-vdW": [-4.3, -0.3, 2.4]}}}, "fastest_reaction_by_r²SCAN+rVV10_at_250_C": {"equation": "Cu(hfac)₂ → Cu(hfac)* + hfac*", "doubts": ["Some of these results are doubtful; see the notes after them."], "sort": "scission of its Cu–hfac bond", "lengths_at_its_top_Å": {"Cu–O, parting": 2.48}, "bader_charge_of_the_gas's_atoms_at_its_end_e": -1.17, "reaction_energy_eV": {"r²SCAN+rVV10": -2.2, "rev-vdW-DF2": -1.67, "optB88-vdW": -2.03, "spread": "0.53 eV (24%)"}, "vibrations": "calculated", "log10_prefactor_per_second_at_250_C": 11.8, "notes_on_the_results": {"doubts": ["By r²SCAN+rVV10 at 250 °C its product mostly falls back, so its rate rests on the assumed further step, and would be higher if that is quicker, as when its parts move apart on the metal or one of them desorbs.", "Its reaction energy is that of a lower form of the product, to which no way was calculated."]}}, "notes_on_the_results": {"doubts": ["The bound molecule has a bond far longer than in the gas (Cu–O, by 26%), so it's only loosely called whole.", "The lowest pose, at -2.16 eV in r²SCAN+rVV10, has one of the molecule's own bonds open. It isn't taken as the bound molecule, as a reaction's path opens such a bond on its way. That can be easy, and a molecule that settles in that pose is held more firmly, and may face higher barriers, than is given."]}}, "SiO₂": {"cell": "2.90 nm², 202 atoms before the gas, 1×1 k-points and 570 eV", "whole_molecule": {"held_by": "no bond or hydrogen bond, going by distances", "shortest_distances_Å": {"its Cu to the face's O": 2.37}, "bader_charge_of_the_bound_molecule_e": -0.06, "binding_energy_eV": {"r²SCAN+rVV10": -1.41, "optB88-vdW": -1.59, "HSE06-D3(BJ)": -1.27, "ωB97M-V": -1.44}, "vibrations": "calculated", "desorption": {"log10_prefactor_per_second_at_250_C": 18.6, "log10_rate_constant_per_second": {"r²SCAN+rVV10": [3.0, 6.0, 8.0], "rev-vdW-DF2": [6.8, 9.1, 10.6], "optB88-vdW": [0.9, 4.3, 6.6], "HSE06-D3(BJ)": [4.7, 7.4, 9.2], "ωB97M-V": [2.7, 5.8, 7.8], "spread": [5.9, 4.8, 4.0]}}}, "fastest_reaction_by_r²SCAN+rVV10_at_250_C": {"equation": "O–H* + Cu(hfac)₂ → O–Cu(hfac)* + Hhfac", "sort": "exchange of its hfac with the face's O–H", "lengths_at_its_top_Å": {"H–O, forming": 1.07, "Cu–O, forming": 1.96}, "reaction_energy_with_the_by_product_in_the_gas_eV": {"r²SCAN+rVV10": 0.22, "rev-vdW-DF2": 0.22, "optB88-vdW": 0.03, "HSE06-D3(BJ)": 0.1, "ωB97M-V": 0.15, "spread": "0.19 eV (86%)"}, "desorption_barrier_of_the_by_product_eV": {"r²SCAN+rVV10": 0.66, "rev-vdW-DF2": 0.39, "optB88-vdW": 0.63, "HSE06-D3(BJ)": 0.44, "ωB97M-V": 0.58, "spread": "0.27 eV (41%)"}, "vibrations": "calculated", "log10_prefactor_per_second_at_250_C": 11.9}}}, "inhibitor_on_the_clean_surfaces": {"Cu(111)": {"cell": "0.88 nm², 64 atoms before the gas, 4×4 k-points and 510 eV", "whole_molecule": {"held_by": "1 bond between its N and the face's Cu", "shortest_distances_Å": {"its N to the face's Cu": 2.21}, "bader_charge_of_the_bound_molecule_e": 0.06, "binding_energy_eV": {"r²SCAN+rVV10": -1.18, "rev-vdW-DF2": -0.86, "optB88-vdW": -0.96, "spread": "0.32 eV (27%)"}, "vibrations": "calculated", "desorption": {"log10_prefactor_per_second_at_250_C": 17.2, "log10_rate_constant_per_second": {"r²SCAN+rVV10": [4.3, 6.8, 8.4], "rev-vdW-DF2": [8.1, 9.8, 11.0], "optB88-vdW": [6.9, 8.9, 10.2], "spread": [3.8, 3.0]}}}, "fastest_reaction_by_r²SCAN+rVV10_at_250_C": {"equation": "aniline → NHPh* + H*, by N–H scission", "doubts": ["Some of these results are doubtful; see the notes after them."], "sort": "scission of its N–H bond", "lengths_at_its_top_Å": {"N–H, parting": 1.62}, "bader_charge_of_the_gas's_atoms_at_its_end_e": -0.78, "reaction_energy_eV": {"r²SCAN+rVV10": -0.78, "rev-vdW-DF2": -0.26, "optB88-vdW": -0.29, "spread": "0.52 eV (67%)"}, "vibrations": "calculated", "log10_prefactor_per_second_at_250_C": 12.5, "notes_on_the_results": {"doubts": ["By r²SCAN+rVV10 at 250 °C its H could return within a second, so its rate holds only if that H is carried off.", "Its reaction energy is that of a lower form of the product, to which no way was calculated."]}}, "other_reactions": [{"equation": "aniline → C₆H₆N* + H*, by C–H scission", "r²SCAN+rVV10": {"reaction_energy_eV": -0.48}}]}, "SiO₂": {"cell": "1.45 nm², 101 atoms before the gas, 1×1 k-points and 540 eV", "whole_molecule": {"held_by": "1 hydrogen bond between its N and the face's H", "shortest_distances_Å": {"its N to the face's H": 1.73}, "bader_charge_of_the_bound_molecule_e": 0.11, "binding_energy_eV": {"r²SCAN+rVV10": -1.13, "rev-vdW-DF2": -1.03, "optB88-vdW": -1.3, "HSE06-D3(BJ)": -1.16, "ωB97M-V": -1.17, "spread": "0.27 eV (24%)"}, "vibrations": "calculated", "desorption": {"log10_prefactor_per_second_at_250_C": 17.4, "log10_rate_constant_per_second": {"r²SCAN+rVV10": [5.1, 7.5, 9.0], "rev-vdW-DF2": [6.3, 8.5, 9.9], "optB88-vdW": [3.1, 5.8, 7.7], "HSE06-D3(BJ)": [4.7, 7.2, 8.8], "ωB97M-V": [4.7, 7.1, 8.7], "spread": [2.7, 2.2]}}}, "fastest_reaction_by_r²SCAN+rVV10_at_250_C": {"equation": "OH* + aniline → NHPh* + H₂O", "doubts": ["Some of these results are doubtful; see the notes after them."], "sort": "condensation of its N–H with the face's O–H group", "lengths_at_its_top_Å": {"N–H, parting": 1.34, "O–H, parting": 1.34, "Si–N, forming": 1.85, "H–O, forming": 1.18}, "desorption_barrier_of_the_by_product_eV": {"r²SCAN+rVV10": 0.5, "rev-vdW-DF2": 0.38, "optB88-vdW": 0.46, "HSE06-D3(BJ)": 0.39, "ωB97M-V": 0.47, "spread": "0.12 eV (24%)"}, "vibrations": "calculated", "log10_prefactor_per_second_at_250_C": 11.8, "notes_on_the_results": {"doubts": ["An approximate top stands in for its transition state, so its rate is rough.", "Its top is a saddle that a separate search of ours found, and wasn't converged again here."]}}, "other_reactions": [{"equation": "aniline → NHPh* + H*, by N–H scission, opening one of the face's Si–O bonds", "r²SCAN+rVV10": {"reaction_energy_eV": -0.46}, "notes_on_the_results": {"doubts": ["At 250 °C its product mostly falls back."]}}]}}, "inhibitor_layers": {"Cu(111)": {"form": "a layer of C₆H₆N from aniline, held by N–Cu bonds (aniline → C₆H₆N* + ½ H₂)", "height_Å": 6.4, "bonds_to_the_face": {"N–Cu": {"for_each_molecule": 2.0, "mean_Å": 2.04}}, "share_of_the_face_hidden_from_above": 1.0, "widest_opening_from_above_Å": 0.1, "widest_opening_with_one_missing_Å": 1.8, "energy_of_adding_the_first_eV": {"r²SCAN+rVV10": -0.46, "rev-vdW-DF2": -0.1, "optB88-vdW": -0.18, "spread": "0.36 eV (78%)"}, "notes_on_the_results": {"doubts": ["At 200 °C, with the inhibitor at 100 Pa and what it gives off at 0.1 Pa, this layer's free energy is about 1.2 eV a cell above that of the clean face, by r²SCAN+rVV10 and a lone molecule's thermal terms. So it would fill only with more of the inhibitor, or less of that gas."]}}, "SiO₂": {"form": "a layer of C₆H₆N from aniline, held by N–Si bonds, in place of some of the face's OH (aniline + OH* → C₆H₆N* + H₂O)", "molecules_in_the_cell": 5, "molecules_per_nm2": 3.4, "height_Å": 3.9, "bonds_to_the_face": {"N–Si": {"mean_Å": 1.7}}, "hydrogen_bonds": {"the face's O–H to its N": {"for_each_molecule": 0.2, "mean_Å": 1.78}, "its N–H to the face's O": {"for_each_molecule": 0.2, "mean_Å": 2.17}}, "share_of_the_face_hidden_from_above": 0.81, "widest_opening_with_one_missing_Å": 4.3, "energy_of_adding_the_first_eV": {"r²SCAN+rVV10": 0.11, "rev-vdW-DF2": 0.12, "optB88-vdW": -0.07, "HSE06-D3(BJ)": -0.05, "ωB97M-V": 0.0, "spread": "0.19 eV (173%)"}, "notes_on_the_results": {"doubts": ["By r²SCAN+rVV10 this form wouldn't be taken up in 100 s at 100 Pa and then stay for a second, between 100 and 300 °C, so the layer may not form.", "At 200 °C, with the inhibitor at 100 Pa and what it gives off at 0.1 Pa, this layer's free energy is about 0.4 eV a cell above that of a layer of 1 molecule, by r²SCAN+rVV10 and a lone molecule's thermal terms. So it would fill only with more of the inhibitor, or less of that gas."]}}}, "precursor_on_a_full_layer": {"Cu(111)": {"note": "These take the layer as given, though r²SCAN+rVV10 doesn't show it to stay at 350 °C.", "cell": "1.48 nm², with 212 atoms in the slab and its layer, 2×2 k-points and a cutoff of 570 eV", "doubts": ["Some of these results are doubtful; see the notes after them."], "whole_molecule": {"held_by": "no bond or hydrogen bond, going by distances", "shortest_distances_Å": {"its F to an inhibitor's H": 2.42}, "height_of_its_Cu_above_the_undisturbed_layer's_highest_heavy_atom_Å": 3.0, "bader_charge_of_the_bound_molecule_e": -0.26, "binding_energy_eV": {"r²SCAN+rVV10": -1.04, "rev-vdW-DF2": -0.99, "optB88-vdW": -1.43, "spread": "0.44 eV (42%)"}, "vibrations": "estimated", "desorption": {"log10_prefactor_per_second_at_250_C": 18.8, "log10_rate_constant_per_second": {"r²SCAN+rVV10": [7.8, 9.9, 11.3], "rev-vdW-DF2": [8.3, 10.3, 11.7], "optB88-vdW": [3.1, 6.1, 8.1], "spread": [5.2, 4.2, 3.6]}}}, "notes_on_the_results": {"doubts": ["The bound precursor comes within 2.8 Å of its periodic image, so its energy includes that contact."]}}, "SiO₂": "It wasn't calculated, since this layer isn't shown to stay at any of these temperatures, by any of the methods."}, "precursor_on_a_layer_with_one_molecule_missing": {"Cu(111)": {"note": "These take the layer as given, though r²SCAN+rVV10 doesn't show it to stay at 350 °C.", "cell": "1.48 nm², with 199 atoms in the slab and its layer, 2×2 k-points and a cutoff of 570 eV", "doubts": ["Some of these results are doubtful; see the notes after them."], "whole_molecule": {"held_by": "no bond or hydrogen bond, going by distances", "shortest_distances_Å": {"its Cu to an inhibitor's H": 2.43}, "bader_charge_of_the_bound_molecule_e": -0.24, "binding_energy_eV": {"r²SCAN+rVV10": -0.96, "rev-vdW-DF2": -0.94, "optB88-vdW": -1.37, "spread": "0.43 eV (45%)"}, "vibrations": "estimated", "desorption": {"log10_prefactor_per_second_at_250_C": 18.8, "log10_rate_constant_per_second": {"r²SCAN+rVV10": [8.6, 10.6, 11.9], "rev-vdW-DF2": [9.0, 10.9, 12.1], "optB88-vdW": [3.8, 6.7, 8.6], "spread": [5.2, 4.2, 3.5]}}}, "fastest_reaction_by_r²SCAN+rVV10_at_250_C": {"equation": "[C₆H₆N]* + Cu(hfac)₂ → hfac* + [C₆H₆N]Cu(hfac), where the inhibitor's group is in square brackets", "doubts": ["Some of these results are doubtful; see the notes after them."], "sort": "an attack at the N that anchors the inhibitor, with a ligand going to the face's Cu", "vibrations": "estimated", "notes_on_the_results": {"doubts": ["Its energy rises all the way to its products, with no transition state.", "Its product has a C₅HO₂F₆ with no bond to the face or the layer. Whether that would stay wasn't calculated.", "In the learned potential its products didn't keep the equation's bonds while they lay together on the surface, so only their energy apart is given.", "The search drew one of the face's own Cu atoms 2.2 Å up, and the energies include that. No barrier to that was calculated."]}}, "notes_on_the_results": {"doubts": ["The bound precursor comes within 2.8 Å of its periodic image, so its energy includes that contact."]}}, "SiO₂": "It wasn't calculated, since this layer isn't shown to stay at any of these temperatures, by any of the methods."}, "comparison": {"about": "These are calculated steps on ideal slabs, and no forecast of whether or where a film grows, even where the methods agree. A rule that we built on such steps called 22 of 50 published cases of selective deposition rightly (44%), where always saying “no selectivity” gets 25. What follows comes from the same states as the rates above. The precursor's uptake is how often an empty site gains it for at least a second. Where the bound molecule stays that long, every collision is assumed to count, less any that a calculated saddle before that state turns back. Otherwise it's the collisions times the chance of its likeliest reaction that leaves its central atom there. It has a range where a product can fall back or carry that atom off, or where the whole molecule, if it ignored its neighbours, would fill most sites but leaves within a second, as the further step that uses that state up takes a second or no time. Where r²SCAN+rVV10 has a by-product leave within that second, its calculated exit is the further step, and gives no range. By our own criterion the inhibitor stays where a lone molecule takes the layer's form within 100 s at 100 Pa, and then can't return to the gas within a second. A form that loses an H to a metal, or an acidic one to a bare metallic nitride's N or a metal's adsorbed O (whose hop to the metal is assumed), stays instead unless it's over 0.2 eV uphill in free energy, with that H adsorbed or gone as H₂ at 0.1 Pa, and always where we lack the H's energy. The layer is then taken to be complete, unless heat removes one of its molecules, or takes one over the top of a scission on a metal (other than a β hydrogen's), within a second, which may only thin it, and the precursor then has no rate. Nor has it where a form that wouldn't last crosses such a top, or loses one of two fragments other than H, sooner than it returns to the gas. Otherwise, where no form stays the surface is taken to be clean, though a few molecules may still break there, and where only another form does, whose layer wasn't calculated, the precursor has no rate. A layer is full by our own cut-off on what a further molecule gains, and a missing molecule's site is as it was before the inhibitor came. Further bonds, cross-links and reactions of a molecule's leftover ligands are left out, and only a few sorts of loss were searched. A form that has given off a by-product is assumed not to return, though on a hydroxylated oxide it might, by taking a neighbouring OH's proton.", "the_inhibitor's_fate": {"Cu(111)": {"note": "These leave out its decomposition, which has no calculated rate.", "r²SCAN+rVV10": ["stays but may not fill its layer", "stays only if its by-product can't return", "doesn't stay"], "rev-vdW-DF2": ["doesn't stay", "doesn't stay", "doesn't stay"], "optB88-vdW": ["doesn't stay", "doesn't stay", "doesn't stay"]}, "SiO₂": {"r²SCAN+rVV10": ["reacts too slowly to stay", "reacts too slowly to stay", "reacts too slowly to stay"], "rev-vdW-DF2": ["reacts too slowly to stay", "reacts too slowly to stay", "reacts too slowly to stay"], "optB88-vdW": ["reacts too slowly to stay", "reacts too slowly to stay", "reacts too slowly to stay"], "HSE06-D3(BJ)": ["reacts too slowly to stay", "reacts too slowly to stay", "reacts too slowly to stay"], "ωB97M-V": ["reacts too slowly to stay", "reacts too slowly to stay", "reacts too slowly to stay"]}}, "log10_of_the_precursor's_uptake_on_Cu(111)_over_that_on_SiO₂": {"without the inhibitor": {"r²SCAN+rVV10": ["0.0 to 3.2"], "rev-vdW-DF2": [4.7, "2.7 to 5.0", "0.4 to 5.1"], "optB88-vdW": ["0.0 to 1.0", 1.2, "0.1 to 1.8"]}}, "at_250_C": {"the inhibitor": "By r²SCAN+rVV10, on Cu(111) the inhibitor stays only if its by-product can't return, and on SiO₂ it reacts too slowly to stay. On Cu(111) the layer's form lasts only if the H that it loses is carried off. On Cu(111) the full layer's free energy is about 1.7 eV a cell above that of the clean face, with its by-product at 0.1 Pa, so it may not fill. On Cu(111) no rate is given for the layer's loss by heat or H₂. On SiO₂ the inhibitor would react in about 10^4.9 s, so a longer dose or a slightly lower barrier would leave some of it. On SiO₂ the inhibitor's own barrier is rough, as its top is no saddle. By rev-vdW-DF2 and optB88-vdW, on Cu(111) it doesn't stay. The film's own surface is like Cu(111), so in this model further doses of the inhibitor would fare on the film as they do there.", "without the inhibitor": "By r²SCAN+rVV10, on Cu(111) the precursor binds by 1.9 eV and stays, and is assumed to be taken up at every collision, which is an upper limit, as any barrier on its way in is left out. On Cu(111) its bound state already has a bond far longer than in the gas, and so is partly reacted. On SiO₂ the precursor is taken up by reacting (O–H* + Cu(hfac)₂ → O–Cu(hfac)* + Hhfac), at about 10^1 s⁻¹. Its calculated uptake is at least tenfold faster on Cu(111) by all 3 methods. It's over 1 s⁻¹ on both by r²SCAN+rVV10 and optB88-vdW."}}, "run_times": {"about": "Measured hours of all the calculations that this pair draws on, most of which other records share. A card is a GPU.", "programs": ["dft", "dft", "PET-MAD-S 1.6.0", "dft-python", "simple-dftd3 1.7"], "r²SCAN+rVV10": {"core_hours": 2410.63, "card_hours": 2.54}, "rev-vdW-DF2": {"core_hours": 284.97}, "optB88-vdW": {"core_hours": 221.96}, "HSE06-D3(BJ)": {"core_hours": 43.87, "card_hours": 0.09}, "ωB97M-V": {"core_hours": 314.19, "card_hours": 0.18}, "searches, and other runs": {"core_hours": 975.57, "card_hours": 0.23}}}